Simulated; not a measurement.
{"formula": "TiO(SO4)", "space_group": "Pnma", "property": "Seebeck coefficient against doping and temperature", "of": {"carriers": "electrons"}, "method": {"name": "Boltzmann equation at a constant relaxation time, on HSE06's bands with spin–orbit coupling, as our own script fitted them to its levels and r²SCAN's", "program": "The DFT code and BoltzTraP2 26.3.1", "known_error": "In our only tests with gaps over 1 eV in r²SCAN, on three oxides and TiCoSb, whose gaps reach 2.2 eV, it fell short of all 14 measured coefficients, typically by a third. Our checks add no k-points between the lines that a note describes, so a value can occasionally be off by several times what they show, above all where many bands cross near an edge, as in a supercell."}, "notes": ["Each mass is that of one parabolic band with as many electrons and the same conductivity or Seebeck coefficient.", "While one sign of carrier conducts, the coefficient depends on how the relaxation time changes with energy, and not on its length. The second set of values has scattering in proportion to the density of states, which in doped crystals missed measurements by more, nearly always falling short, and sometimes had the wrong sign.", "The highest power factor is sought among the dopings of 10¹⁷ to 10²¹ per cm³ that give the coefficient the carriers' own sign, and leave the Fermi level within 0.5 eV of the gap.", "Doping only moves the Fermi level in the static crystal's bands, which is crude at 10²¹ per cm³. Phonon drag and polarons are left out, and whether the crystal can be so doped or so heated isn't calculated.", "The remaining notes are on the crystal's structure and ground state.", "A real form can lie above another if it is made at high pressure or temperature. DFT can also misrank two forms, as r²SCAN puts rutile above anatase, and hcp Co above bcc.", "The gap in r²SCAN is typically 20 to 30% too narrow, by our tests."], "caution": "Some of these results are doubtful; see the notes after them.", "values": {"net_doping_per_cm3": [1e+18, 1e+19, 1e+20, 1e+21], "seebeck_coefficient_microvolt_per_K": {"300 K": [-694, -496, -298, -97], "600 K": [-734, -535, -336, -127], "900 K": [-752, -553, -354, -147]}, "seebeck_coefficient_with_scattering_by_density_of_states_microvolt_per_K": {"300 K": [-690, -493, -305, -136], "600 K": [-761, -562, -364, -152], "900 K": [-766, -568, -368, -154]}, "seebeck_coefficient_by_axis_microvolt_per_K": {"a": {"300 K": [null, null, null, null], "600 K": [null, null, null, null], "900 K": [null, null, null, null]}, "b": {"300 K": [-696, -498, -300, -97], "600 K": [-734, -535, -336, -126], "900 K": [-750, -551, -352, -143]}, "c": {"300 K": [null, null, null, null], "600 K": [null, null, null, null], "900 K": [null, null, null, null]}}, "conductivity_over_relaxation_time_1e18_per_ohm_m_s": {"300 K": [0.023, 0.23, 2.3, 23], "600 K": [0.023, 0.23, 2.3, 23], "900 K": [0.021, 0.21, 2.1, 20]}, "conductivity_over_relaxation_time_by_axis_1e18_per_ohm_m_s": {"a": {"300 K": [null, null, null, null], "600 K": [null, null, null, null], "900 K": [null, null, null, null]}, "b": {"300 K": [0.068, 0.68, 6.8, 68], "600 K": [0.068, 0.68, 6.8, 67], "900 K": [0.063, 0.63, 6.3, 59]}, "c": {"300 K": [null, null, null, null], "600 K": [null, null, null, null], "900 K": [null, null, null, null]}}, "fermi_level_above_the_conduction_band_bottom_eV": {"300 K": [-0.14, -0.08, -0.02, 0.07], "600 K": [-0.33, -0.21, -0.09, 0.07], "900 K": [-0.53, -0.35, -0.17, 0.04]}, "conductivity_mass_in_electron_masses": {"300 K": [1.2, 1.2, 1.2, 1.2], "600 K": [1.2, 1.2, 1.2, 1.2], "900 K": [1.3, 1.3, 1.3, 1.4]}, "seebeck_mass_in_electron_masses": {"300 K": [4.7, 4.7, 4.7, 3.5], "600 K": [3.2, 3.2, 3.1, 2.4], "900 K": [2.5, 2.5, 2.4, 2.0]}, "highest_power_factor_over_relaxation_time_1e10_W_per_m_K2_s": {"300 K": 29, "600 K": 42, "900 K": 47}, "doping_at_that_power_factor_per_cm3": {"300 K": 4e+20, "600 K": 5e+20, "900 K": 6e+20}, "seebeck_coefficient_at_that_power_factor_microvolt_per_K": {"300 K": -179, "600 K": -186, "900 K": -190}, "gap_of_these_bands_eV": 3.71}, "structure": {"cell": {"a": 11.115, "b": 5.254, "c": 6.585}, "sites": [["Ti", "4c", 0.0563, 0.25, 0.1564], ["S", "4c", 0.3449, 0.25, 0.9768], ["O", "4a", 0, 0, 0], ["O", "4c", 0.2146, 0.25, 0.0205], ["O", "4c", 0.4081, 0.25, 0.1741], ["O", "8d", 0.1257, 0.5189, 0.3641]], "relaxed_in": "r²SCAN", "starting_structure": "a measured one from the Crystallography Open Database"}, "ground_state": {"method": "r²SCAN", "program": "dft", "energy_above_hull_meV_per_atom": 6, "magnetic_order": "none"}, "notes_on_the_results": {"notes": ["The bands are r²SCAN's, corrected by a fit to HSE06's own levels at 38 k-points. Near the edges the fit misses a point that is left out of it by about 6 meV, on average.", "The bands have a gap of 3.71 eV, against a gap of 2.60 eV in r²SCAN with spin–orbit coupling.", "Within 0.3 eV of their bottom, the conduction bands have minima at Γ (one valley) and at the zone-boundary point k = (0.5, 0, 0) (one valley, 0.03 eV higher). Here k is in the reciprocal axes of the conventional cell. Valleys with a barrier of under 15 meV between them count as one. Where two bands cross, the interpolation can make the crossing look like a valley.", "The sums count the calculated bands' states within 1.2 eV of the band edges, with BoltzTraP2's limit on the Fermi function's argument (fd._FD_XMAX) set to 60. For the second set, our script finds the mean squared velocity at each energy in bins of 0.005 meV, on up to eight randomly shifted k-meshes.", "BoltzTraP2 interpolated the bands from 324 k-points that symmetry leaves distinct, and misses further points near the edges by about 2 meV. The crystal's lattice planes lie up to 11.1 Å apart, so each k-point near a band edge was put on a line of 12 across the zone, at right angles to those planes. As a check, the sums were repeated with lines of half as many, and with a Fourier series that is smoother from one line to the next, each time with other random shifts. That changes the given tables of Seebeck coefficients and conductivities by 4% or less, with a coefficient's size taken as at least 86 μV/K and at most 500. The values along an axis are null wherever it conducts under 2% as well as the best, since the fit's errors of a few meV can exceed the bands' own dispersion along it.", "The values without an axis are for grains of all orientations side by side. It can conduct under 5% as well along a and along c as it does at best, so the coefficient there is of little use.", "The remaining notes are on the crystal's structure and ground state.", "Its volume ends 6% larger than in the measured structure from which it began, which is beyond the usual error.", "The crystal lies 6 meV per atom above another structure of this formula, one from the Materials Project in space group C2/c."]}, "run_times": {"this_property": ["r²SCAN+SOC single point with band energies, 9 runs (28 atoms, 24 k-points): from 20 s (bands at 8 k-points) to 70 s (bands at 56 k-points) on 16 vCPUs, summing to 7.2 min.", "Gaussian-process model of a hybrid's correction to the bands, 3 runs: 2 to 3 s each on 4 vCPUs, summing to 8 s.", "HSE06+SOC single point with band energies, 5 runs (28 atoms, 18 k-points, bands at 6 k-points, light settings): 91 s to 2.4 min each on 32 vCPUs (AMD EPYC), summing to 9.9 min.", "BoltzTraP2, band interpolation and Boltzmann transport, 3 runs (28 atoms, 19 bands): from 19 s to 30 s (both of those: 324 irreducible k-points) on 4 vCPUs (AMD EPYC), summing to 71 s.", "BoltzTraP2, band interpolation and search for valleys (28 atoms, 19 bands, 244 irreducible k-points): 4 s on 4 vCPUs (AMD EPYC).", "Together these used 7.3 vCPU-hours."]}}